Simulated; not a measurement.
{"formula": "ZnUSbO6", "space_group": "P-31c", "property": "electric field gradients and quadrupole couplings", "method": {"name": "r²SCAN+U (U = 1 eV on uranium)", "program": "dft", "known_error": "In our tests on 74 crystals, none a known magnet or with a U, 83 quadrupole couplings lay typically 10% from the measured ones, but small ones can be far off, and in four salts with nearly degenerate d orbitals Fe's Mössbauer splittings were mostly 1.6 to 3 times too large."}, "notes": ["The gradients are for atoms at rest. Vzz is the tensor's principal value of largest size. A coupling is the size of eQVzz/h, for the isotope's tabulated quadrupole moment Q (Stone, IAEA, INDC(NDS)-0833, 2021).", "Spin–orbit coupling is left out, which can move the gradients at and beside U and Sb. In our tests it moved some heavy elements' by next to nothing, and Bi's in Bi₂Se₃ by over half.", "The gradients are those of the magnetic state, whose order, uneven filling of the orbitals or slight distortion can give a site a gradient or an asymmetry that the structure's symmetry forbids. Where it makes a site's atoms differ, the largest is given. An NQR line leaves out the hyperfine field of that order, which would split it.", "The remaining notes are on the crystal's structure and ground state.", "The ground state's moments on uranium are the spins alone, without the orbital moments that spin–orbit coupling brings. The real moments on uranium, and their order, may be quite different, or they may vanish.", "In our tests on UO₂, CeO₂ and CeF₃, the gap in r²SCAN+U was about 1 to 3 eV too narrow (against the measured gaps in Chen and Kaltsoyannis, J. Phys. Chem. C 126, 11426, 2022; Lukens et al., Chemical Science, 2023; and Itoh et al., Journal of Luminescence, 2009).", "With spin–orbit coupling a gap in r²SCAN+U is usually too narrow, so it needn't be nearer the real one than the gap without.", "r²SCAN+U can choose the wrong magnetic order, or give one to a crystal that really has none."], "caution": "Some of these results are doubtful; see the notes after them.", "values": {"sites": {"Zn": {"Vzz_1e21_V_per_m2": 0.89, "asymmetry": 0.0, "isotope": "67Zn", "quadrupole_coupling_size_MHz": 2.62, "highest_NQR_line_MHz": 0.787}, "U": {"Vzz_1e21_V_per_m2": null}, "Sb": {"Vzz_1e21_V_per_m2": 1.42, "asymmetry": 0.0, "Vzz_axis": "along c", "isotope": "121Sb", "quadrupole_coupling_size_MHz": 18.6, "highest_NQR_line_MHz": 5.59}, "O": {"Vzz_1e21_V_per_m2": 7.33, "asymmetry": 0.92, "isotope": "17O", "quadrupole_coupling_size_MHz": 4.54, "highest_NQR_line_MHz": 1.22}}}, "structure": {"cell": {"a": 5.191, "c": 9.507}, "sites": [["Zn", "2c", "1/3", "2/3", 0.25], ["U", "2b", 0, 0, 0], ["Sb", "2d", "2/3", "1/3", 0.25], ["O", "12i", 0.0168, 0.3495, 0.6331]], "relaxed_in": "r²SCAN+U (U = 1 eV on uranium)", "starting_structure": "a calculated one from the Alexandria database"}, "ground_state": {"method": "r²SCAN+U", "program": "dft", "energy_above_hull_meV_per_atom": 13, "magnetic_order": "antiferromagnetic"}, "notes_on_the_results": {"notes": ["In 10²¹ V/m², Vzz comes out as −16.8 (asymmetry 0.00) at U. That isn't given as a value, since the f shell may be partly filled, and this calculation can't be relied on for which of its orbitals are filled.", "By Löwdin's projections, Sb's p orbital along the axis of Vzz holds 0.57 electrons, and the two across it 0.60 each on average. These counts move charge from anions to cations, so they compare only between sites with like neighbours, and to about 0.03 electron. In our tests an imbalance of under 0.2 electron followed the gradient poorly.", "Where the asymmetry is near 1, Vzz's sign and axis say little.", "The remaining notes are on the crystal's structure and ground state.", "The electrons with a U may settle in several states, and this is the lowest that a search found in this cell."]}, "run_times": {"this_property": ["r²SCAN+U single point with electric field gradients (18 atoms, 196 k-points, spin-polarised): 25 s on 16 vCPUs (Intel Xeon).", "r²SCAN+U single point (18 atoms, 196 k-points, spin-polarised): 58 s on 16 vCPUs (Intel Xeon).", "Together these used 22 vCPU-minutes."]}}